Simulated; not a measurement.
{"formula": "La2ZnO4", "space_group": "C2/m", "property": "band gap", "method": {"name": "HSE06, without phonons or spin–orbit coupling, but for the values that name the coupling", "program": "dft"}, "notes": ["Coordinates of k are in the reciprocal axes of the conventional cell."], "caution": "The crystal's structure or ground state is in some doubt; see the notes after the results.", "structure": {"cell": {"a": 13.957, "b": 3.816, "c": 10.078, "beta": 118.47}, "sites": [["La", "4i", 0.1161, 0, 0.4512], ["La", "4i", 0.3482, 0, 0.1868], ["Zn", "4i", 0.341, 0, 0.7846], ["O", "4i", 0.0756, 0, 0.6561], ["O", "4i", 0.2588, 0, 0.3637], ["O", "4i", 0.2907, 0, 0.9221], ["O", "4i", 0.4447, 0, 0.7211]], "relaxed_in": "r²SCAN", "starting_structure": "a guess, made by putting other elements into another crystal's structure, and relaxing or resizing it with learned potentials"}, "values": {"band_gap_eV": 4.63, "gap_type": "indirect", "valence_top_at": "zone-boundary point k = (0, 0, 0.5)", "conduction_bottom_at": "Γ", "least_direct_gap_eV": 4.67, "least_direct_gap_at": "Γ", "band_gap_with_spin_orbit_eV": 4.63}, "ground_state": {"method": "r²SCAN", "program": "dft", "energy_above_hull_meV_per_atom": 47, "band_gap_eV": 3.57, "magnetic_order": "none"}, "notes_on_the_results": {"notes": ["Spin–orbit coupling doesn't change the gap in r²SCAN on this structure, and so is taken not to change HSE06's.", "The remaining notes are on the crystal's structure and ground state.", "Another structure of this formula, one from the Materials Project in space group Pnma, lies 10 meV per atom below the crystal."], "on_the_method": {"known_error": "In our tests on crystals other than halides to which it gave 4 to 6 eV, HSE06 missed 14 measured band gaps by 0.4 eV on average, nearly always too narrow, and 28 edges of absorption by as much, either way."}}, "run_times": {"this_property": ["HSE06 single point with band energies (14 atoms, 24 k-points, bands at 1 k-point): 17 s on 16 vCPUs (AMD EPYC).", "r²SCAN+SOC single point with band energies (14 atoms, 48 k-points, with a search for the band edges over many further k-points): 15 s on 16 vCPUs (AMD EPYC).", "Together these used 8.5 vCPU-minutes.", "Of these, the runs added for a study of the band edges with spin–orbit coupling (methods run: r²SCAN+SOC) used 4.0 vCPU-minutes.", "A calculation may also rest on runs that weren't added for it."]}}